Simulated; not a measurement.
{"formula": "K2CuP2O7", "space_group": "Pnma", "property": "electric field gradients and quadrupole couplings", "method": {"name": "r²SCAN+U (U = 3 eV on Cu)", "program": "dft", "known_error": "In our tests on 74 crystals, none a known magnet or with a U, 83 quadrupole couplings lay typically 10% from the measured ones, but small ones can be far off, and in four salts with nearly degenerate d orbitals Fe's Mössbauer splittings were mostly 1.6 to 3 times too large."}, "notes": ["The gradients are for atoms at rest. Vzz is the tensor's principal value of largest size. A coupling is the size of eQVzz/h, for the isotope's tabulated quadrupole moment Q (Stone, IAEA, INDC(NDS)-0833, 2021). A site's number counts its element's sites in the structure's order.", "The gradients are those of the magnetic state, whose order, uneven filling of the orbitals or slight distortion can give a site a gradient or an asymmetry that the structure's symmetry forbids. Where it makes a site's atoms differ, the largest is given. An NQR line leaves out the hyperfine field of that order, which would split it.", "The remaining notes are on the crystal's structure and ground state.", "In our tests on ten oxides and oxychlorides of divalent Cu, the gap in r²SCAN with a U missed measured ones by 0.4 eV on average, and was from 1.0 too narrow to 0.4 too wide.", "r²SCAN+U can choose the wrong magnetic order, or give one to a crystal that really has none."], "caution": "Some of these results are doubtful; see the notes after them.", "values": {"sites": {"K1": {"Vzz_1e21_V_per_m2": 1.73, "asymmetry": 0.82, "isotope": "39K", "quadrupole_coupling_size_MHz": 2.52, "highest_NQR_line_MHz": 1.4}, "K2": {"Vzz_1e21_V_per_m2": 2.8, "asymmetry": 0.38, "isotope": "39K", "quadrupole_coupling_size_MHz": 4.08, "highest_NQR_line_MHz": 2.09}, "Cu": {"Vzz_1e21_V_per_m2": -15.8, "asymmetry": 0.07, "Vzz_axis": "at 87° to its shortest bond (to O)", "isotope": "63Cu", "quadrupole_coupling_size_MHz": 83.9, "highest_NQR_line_MHz": 42.0}, "P1": {"Vzz_1e21_V_per_m2": 6.26, "asymmetry": 0.62}, "P2": {"Vzz_1e21_V_per_m2": 5.8, "asymmetry": 0.39}, "O1": {"Vzz_1e21_V_per_m2": 11.7, "asymmetry": 0.67, "isotope": "17O", "quadrupole_coupling_size_MHz": 7.23, "highest_NQR_line_MHz": 2.02}, "O2": {"Vzz_1e21_V_per_m2": 8.38, "asymmetry": 0.34, "isotope": "17O", "quadrupole_coupling_size_MHz": 5.19, "highest_NQR_line_MHz": 1.52}, "O3": {"Vzz_1e21_V_per_m2": 7.4, "asymmetry": 0.17, "isotope": "17O", "quadrupole_coupling_size_MHz": 4.58, "highest_NQR_line_MHz": 1.37}, "O4": {"Vzz_1e21_V_per_m2": 9.36, "asymmetry": 0.56, "isotope": "17O", "quadrupole_coupling_size_MHz": 5.79, "highest_NQR_line_MHz": 1.65}, "O5": {"Vzz_1e21_V_per_m2": 9.57, "asymmetry": 0.41, "isotope": "17O", "quadrupole_coupling_size_MHz": 5.93, "highest_NQR_line_MHz": 1.72}}}, "structure": {"cell": {"a": 14.243, "b": 5.279, "c": 9.507}, "sites": [["K", "4c", 0.0885, 0.25, 0.1296], ["K", "4c", 0.2955, 0.25, 0.8684], ["Cu", "4c", 0.329, 0.25, 0.2423], ["P", "4c", 0.0538, 0.25, 0.7707], ["P", "4c", 0.193, 0.25, 0.5599], ["O", "4c", 0.0832, 0.25, 0.6049], ["O", "4c", 0.1963, 0.25, 0.4018], ["O", "4c", 0.4492, 0.25, 0.7228], ["O", "8d", 0.0984, 0.0124, 0.8365], ["O", "8d", 0.2347, 0.0087, 0.625]], "relaxed_in": "r²SCAN+U (U = 3 eV on Cu)", "starting_structure": "a calculated one from the Materials Project"}, "ground_state": {"method": "r²SCAN+U", "program": "dft", "energy_above_hull_meV_per_atom": 0, "magnetic_order": "antiferromagnetic"}, "notes_on_the_results": {"notes": ["Among the atoms of Cu, Vzz lies along 2 different directions.", "By Löwdin's projections, Cu's d orbitals hold 9.23 electrons, and dxy + dx²−y² − (dxz + dyz)/2 − dz² is −0.69, with z along the axis of Vzz. These counts move charge from anions to cations, so they compare only between sites with like neighbours, and to about 0.03 electron. A positive imbalance makes Vzz more positive, but uneven p orbitals, which aren't counted, often outweigh it.", "Where the asymmetry is near 1, Vzz's sign and axis say little.", "The remaining notes are on the crystal's structure and ground state.", "The electrons with a U may settle in several states, and this is the lowest that a search found in this cell."]}, "run_times": {"this_property": ["r²SCAN+U single point with electric field gradients (96 atoms, 36 k-points, spin-polarised): 3.4 min on 16 vCPUs (Intel Xeon).", "r²SCAN+U single point (96 atoms, 36 k-points, spin-polarised): 8.7 min on 16 vCPUs (Intel Xeon).", "Together these used 3.2 vCPU-hours."]}}